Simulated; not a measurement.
{"formula": "Hg4Te2SeS", "space_group": "I-42m", "property": "surface energy and work function", "of": {"face": "(1 0 2)", "termination": "Hg4Te2SeS, with Hg4Te2SeS at 2.22 Å beneath it as cut"}, "method": {"name": "r²SCAN+rVV10 on a slab", "program": "dft", "known_error": "In our r²SCAN tests, work functions were 0.2 eV too low on average and up to 0.7 (37 faces of 16 crystals), and five elements' mean surface energies within 21% of measurement; compounds' are untested."}, "notes": ["The surface stress is rough: in our test on one face of a metal, it went from 0.8 to 1.9 N/m with the mesh and the thickness.", "The cut breaks 3.6 Hg–Te (2.80 Å), 1.8 Hg–S (2.58 Å) and 1.8 Hg–Se (2.70 Å) bonds per nm², for the two new faces together.", "The slab is bare and stoichiometric. A learned potential (PET-OMat) chose its cut and starting positions, from which r²SCAN+rVV10 relaxed it. A reconstruction may have been missed, and no other thickness was tried.", "The values leave out spin–orbit coupling."], "caution": "Some of these results are doubtful; see the notes after them.", "values": {"surface_energy_J_per_m2": 0.26, "work_function_eV": null, "tensile_surface_stress_averaged_over_directions_N_per_m": 0.4, "outer_atoms_move_out_from_slab_middle_A": {"Hg": {"least": -0.72, "greatest": -0.42}, "Se": 0.11, "S": 0.01, "Te": 0.28}}, "structure": {"cell": {"a": 6.289, "c": 12.491}, "sites": [["Hg", "8i", 0.2425, 0.2425, 0.386], ["Te", "4d", 0, 0.5, 0.25], ["Se", "2a", 0, 0, 0], ["S", "2b", 0, 0, 0.5]], "relaxed_in": "r²SCAN+rVV10", "starting_structure": "a calculated one from the Alexandria database", "slab": {"atoms": 40, "thickness_A": 11.1, "surface_cell": {"a": 6.29, "b": 17.73, "gamma": 90.0}}}, "ground_state": {"method": "r²SCAN+rVV10", "program": "dft", "energy_above_hull_meV_per_atom": 37, "magnetic_order": "none"}, "notes_on_the_results": {"notes": ["The crystal has next to no gap, but the slab has one of 0.71 eV, and its Fermi level is taken at the middle of that. So its levels are unreliable, and aren't given as values.", "The atoms of so soft a crystal can stay where the learned potential left them, with forces under the limit, so the outer atoms' moves are unsure.", "The remaining notes are on the crystal's structure and ground state.", "The ground state's bands, in r²SCAN+rVV10, touch or overlap only slightly, and that functional can close a real gap."]}, "run_times": {"this_property": ["The learned potential PET-OMat, first guess at the structure, which DFT may not use (8 atoms): 12 s on 4 vCPUs (Intel Xeon).", "The learned potential PET-OMat, screening and relaxations of candidate slabs, 3 runs (at most 112 atoms): from 38 s (1 face) to 4.5 min (13 faces) on 16 vCPUs, summing to 6.0 min.", "r²SCAN+rVV10 relaxation in a fixed cell, 2 runs (cell with vacuum): 66 s (24 atoms, 25 k-points, 5 steps) and 3.8 min (40 atoms, 18 k-points, 8 steps) on 16 vCPUs (AMD EPYC).", "r²SCAN+rVV10 relaxation in a fixed cell (16 atoms, 36 k-points, cell with vacuum, 5 steps): 3.3 min on 4 vCPUs (AMD EPYC 7R43).", "r²SCAN+rVV10 single point, 2 runs (cell with vacuum): 77 s (24 atoms, 64 k-points) and 2.8 min (40 atoms, 36 k-points) on 16 vCPUs (AMD EPYC).", "r²SCAN+rVV10 single point, 4 runs: from 69 s (8 atoms, 891 k-points) to 3.9 min (16 atoms, 81 k-points, cell with vacuum) on 4 vCPUs, summing to 10 min.", "r²SCAN+rVV10 single point with band energies, 2 runs (cell with vacuum): 92 s (24 atoms, 64 k-points, bands at 13 k-points) and 4.1 min (40 atoms, 36 k-points, bands at 14 k-points) on 16 vCPUs (AMD EPYC).", "r²SCAN+rVV10 single point with band energies (16 atoms, 81 k-points, bands at 13 k-points, cell with vacuum): 4 s on one H100 GPU.", "Together these used 6.4 vCPU-hours and 4 s of an H100.", "These runs were for 3 cuts of its faces together."]}}